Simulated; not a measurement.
{"capacitor": "A film of tetragonal (P4mm) PbTiO₃ (001), 9 cation planes thick, ending in TiO₂, at the polar bulk's lattice, between SrO-ended SrRuO₃(001) electrodes", "model": "It's a periodic stack at 0 K, which starts as one domain with abrupt, coherent interfaces, though the search may move their outermost anions. One slab of the electrode joins the film's top to the next image's bottom, which shorts the capacitor. The cell's area is 15.0 Å², each plane has 1 of the film's cations, and the electrodes are strained onto it. All but three planes at each face of the film move sideways as one, so in its middle the octahedra can't tilt, nor the film polarise in its plane. Each electrode is centred on the fourfold axis of a simple perovskite's cell, and the stack is held to whatever symmetry it has.", "method": "Plane-wave PAW DFT in VASP 6.6.1 at 520 eV, with 6 irreducible k-points, Gaussian smearing of 0.15 eV and no spin. For each face the learned potential PET-MAD proposed structures, from the registries that keep a simple perovskite's fourfold axis, at one orientation of the electrode. The whole stack's atoms and its third cell vector were then relaxed in r²SCAN+rVV10, with PET-MAD proposing the steps. Every other method is a single point on that structure. A barrier is the distance from the Fermi level to the film's band edge, extrapolated to its outermost cations along the straight line of the electrostatic potential at its middle's atoms, whose slope is the field. In a polar (001) fluorite that line is fitted with a tail from each face, which falls to 31% a plane, so its field is the one that the middle would have without the faces' distortions. r²SCAN+rVV10's edges are those of a crystal that repeats the film's middle, on a Γ-centred mesh and without spin–orbit coupling. Each other method's edges are those, moved by its difference from r²SCAN+rVV10 in the bulk. r²SCAN+rVV10, PBEsol, LDA and RPBE, whose gaps are too small, are each self-consistent in the whole stack, as is TASK, whose gap is wider. The values with HSE06's edges keep r²SCAN+rVV10's potential and Fermi level in the stack. HSE06's shift of the bulk's edges is calculated with the PAW file Pb_d, and everything else with Pb_d_GW. The polarisation is the Berry phase of the crystal that repeats the middle, and the displacement field adds the electrons' response to the film's field, by PBEsol's optical permittivity. A layer's offset is null where it lacks a fifth or more of the bulk's anions. A contact is a pair within 1.2 times the sum of its covalent radii, and isn't a bond where anions lie between two metals.", "known_errors": "These ideal interfaces miss our marks against measured ones, which are rough, oxidised and full of defects. Our 52 barriers with HSE06's edges are a mean of 0.6 eV (28%) off, counting three that we couldn't calculate as wholly wrong, and their changes between electrodes 0.47 eV (94%), with 71% of signs right. In GaN the Fermi level always came out too near the valence band, by up to 1.2 eV. In our own tests, HSE06 in the whole stack differed from its edges alone by a mean of 0.15 eV, and by up to 0.7 (25%). An electrode twice as thick moved two stacks' barriers by up to 0.07 eV (3%), and Quantum ESPRESSO matched VASP's PBEsol barriers to a mean of 0.01 eV (under 1%). The barriers' changes on switching also miss our mark. Eight are a mean of 0.7 eV (130%) from measured ones, which is worse than guessing no change. SrRuO₃'s screening length on BaTiO₃ is 2.1 and 3.4 times two measured ones. An electrode twice as thick moved two stacks' changes by 0.05 eV (14 and 10%). Faces of nearly the same energy can have very different barriers, and the search can miss a lower one. Between HfO₂, Hf₀.₅Zr₀.₅O₂ and ZrO₂ on one electrode, beyond the usual shift between those films, 30% of the barriers differed by over 0.25 eV (14% of their mean), and the worst by 2.5 eV, which can reverse the change on switching. So such a difference may come from the face that was found, and not from the film or electrode.", "numerical_checks": "The relaxation took 10 DFT points, and left a largest force of 0.014 eV/Å. A single point with spin ended with moments of up to 1.43 µB, on Ru, and an energy 0.631 eV a cell lower. A finer k-mesh moves PBEsol's barriers by up to 0.043 eV (2.5% of its gap), and the voltage across the film from -0.026 to -0.026 V (by 1%). Spin moves r²SCAN+rVV10's barriers by up to 0.127 eV (6.2% of its gap), and the voltage across the film from -0.030 to -0.026 V (by 11%).", "doubts": ["Some of these results are doubtful; see the notes after them."], "the_film's_bulk": {"lattice": "stress-free", "atoms_in_its_cell": 5, "that_cell's_r²SCAN+rVV10_edges_A": [3.879, 3.879, 4.179], "angles_deg": [90.0, 90.0, 90.0], "gaps_eV": {"r²SCAN+rVV10": 2.04, "PBEsol": 1.7, "LDA": 1.64, "RPBE": 1.78, "TASK": 2.55, "HSE06": 2.94}, "the_polar_phase's_r²SCAN+rVV10_polarisation_across_the_film_uC_per_cm2": 91.8, "its_PBEsol_optical_permittivity": 6.77}, "the_electrodes": {"crystal": "cubic perovskite SrRuO₃", "face": "SrO-ended SrRuO₃(001)", "r²SCAN+rVV10_bulk_a_b_c_A": [3.919, 3.919, 3.919], "principal_strains_to_fit_the_film_percent": [-1.0, -1.0], "atomic_planes": 7, "atoms_in_its_first_plane": {"Sr": 1, "O": 1}}, "polarised_upwards": {"outcome": "Its middle lost most of its polarisation across the film.", "between_the_outermost_cation_planes_A": 15.86, "barriers_at_the_bottom_and_top_eV": {"HSE06's edges on r²SCAN+rVV10's line-up": {"for_electrons": [1.29, 1.26], "for_holes": [1.43, 1.46]}, "r²SCAN+rVV10": {"for_electrons": [0.77, 0.74], "for_holes": [1.05, 1.08]}, "PBEsol": {"for_electrons": [0.51, 0.49], "for_holes": [0.96, 0.99]}, "LDA": {"for_electrons": [0.47, 0.44], "for_holes": [0.95, 0.98]}, "RPBE": {"for_electrons": [0.57, 0.54], "for_holes": [0.99, 1.02]}, "TASK": {"for_electrons": [0.92, 0.88], "for_holes": [1.41, 1.45]}, "PBEsol_on_a_finer_k-mesh": {"for_electrons": [0.55, 0.53], "for_holes": [0.92, 0.95]}, "r²SCAN+rVV10_with_spin": {"for_electrons": [0.64, 0.61], "for_holes": [1.18, 1.21]}}, "upward_field_in_the_film_MV_per_cm": {"r²SCAN+rVV10": -0.2, "PBEsol": -0.2, "LDA": -0.2, "RPBE": -0.2, "TASK": -0.2}, "r²SCAN+rVV10_in_the_middle": {"upward_polarisation_of_its_structure_at_no_field_uC_per_cm2": 1.1, "upward_displacement_field_uC_per_cm2": 1.0, "strain_across_the_film_percent": -5.1}, "r²SCAN+rVV10_cation_planes_from_the_bottom": {"height_A": [0.0, 1.99, 3.96, 5.95, 7.93, 9.91, 11.89, 13.87, 15.86], "cations'_offset_above_their_layer's_anions_A": [0.02, 0.01, 0.0, 0.01, 0.0, 0.0, 0.01, 0.0, -0.02], "that_offset_in_the_bulk_A": [0.34, 0.47, 0.34, 0.47, 0.34, 0.47, 0.34, 0.47, 0.34], "states_at_the_Fermi_level_per_eV_and_cation": [0.013, 0.0016, 0.00022, 4.4e-05, 5.2e-05, 4.4e-05, 0.00023, 0.0017, 0.013], "cations'_mean_Bader_charge_e": [2.32, 1.44, 2.33, 1.44, 2.33, 1.44, 2.33, 1.44, 2.32]}, "r²SCAN+rVV10_interfaces": {"bottom": {"outermost_cations_to_the_electrode's_first_plane_A": 1.93, "that_plane's_buckling_A": 0.0, "outermost_non-metals'_heights_beyond_those_cations_A": {"O": [0.02, 0.02]}, "contacts_from_the_film_to_the_electrode": [{"pair": "Ti–O", "per_nm2": 6.6, "shortest_and_mean_A": [1.93, 1.93]}, {"pair": "O–Sr", "per_nm2": 26.6, "shortest_and_mean_A": [2.72, 2.72]}, {"pair": "Ti–Sr", "per_nm2": 26.6, "shortest_and_mean_A": [3.36, 3.36]}, {"pair": "Pb–Sr", "per_nm2": 6.6, "shortest_and_mean_A": [3.92, 3.92]}], "Bader_charge_of_the_electrode's_nearer_half_e_per_nm2": 1.2, "outermost_non-metals'_mean_Bader_charges_e": {"O": -1.29}, "search": "Of 2 structures relaxed on PET-MAD, no other was distinct and low enough to try in DFT."}, "top": {"outermost_cations_to_the_electrode's_first_plane_A": 1.93, "that_plane's_buckling_A": 0.01, "outermost_non-metals'_heights_beyond_those_cations_A": {"O": [0.02, 0.02]}, "contacts_from_the_film_to_the_electrode": [{"pair": "Ti–O", "per_nm2": 6.6, "shortest_and_mean_A": [1.93, 1.93]}, {"pair": "O–Sr", "per_nm2": 26.6, "shortest_and_mean_A": [2.73, 2.73]}, {"pair": "Ti–Sr", "per_nm2": 26.6, "shortest_and_mean_A": [3.36, 3.36]}, {"pair": "Pb–Sr", "per_nm2": 6.6, "shortest_and_mean_A": [3.93, 3.93]}], "Bader_charge_of_the_electrode's_nearer_half_e_per_nm2": 1.18, "outermost_non-metals'_mean_Bader_charges_e": {"O": -1.29}, "search": "Of 2 structures relaxed on PET-MAD, no other was distinct and low enough to try in DFT."}}, "r²SCAN+rVV10_structure": {"formula": "Ti5O24Pb4Sr4Ru3", "cell_A": [[3.879, 0.0, 0.0], [0.0, 3.879, 0.0], [0.0, 0.0, 31.784]], "atoms_x_y_z_A": "Sr 0.00 0.00 -5.95; O 1.94 1.94 -5.95; O 0.00 1.94 -3.94; O 1.94 0.00 -3.94; Ru 1.94 1.94 -3.92; Sr 0.00 0.00 -1.93; O 1.94 1.94 -1.93; O 1.94 0.00 -0.02; O 0.00 1.94 -0.02; Ti 1.94 1.94 0.00; O 1.94 1.94 1.98; Pb 0.00 0.00 1.99; Ti 1.94 1.94 3.96; O 1.94 0.00 3.96; O 0.00 1.94 3.96; O 1.94 1.94 5.94; Pb 0.00 0.00 5.95; Ti 1.94 1.94 7.93; O 1.94 0.00 7.93; O 0.00 1.94 7.93; Pb 0.00 0.00 9.91; O 1.94 1.94 9.91; Ti 1.94 1.94 11.89; O 1.94 0.00 11.89; O 0.00 1.94 11.89; Pb 0.00 0.00 13.87; O 1.94 1.94 13.87; Ti 1.94 1.94 15.86; O 1.94 0.00 15.88; O 0.00 1.94 15.88; O 1.94 1.94 17.79; Sr 0.00 0.00 17.80; Ru 1.94 1.94 19.78; O 0.00 1.94 19.79; O 1.94 0.00 19.79; Sr 0.00 0.00 21.81; O 1.94 1.94 21.81; Ru 1.94 1.94 23.82; O 0.00 1.94 23.82; O 1.94 0.00 23.82"}}, "notes_on_the_results": {"doubts": ["The film is too thin for its middle to be clear of its faces' distortions. ", "In this stack, the film didn't keep its starting state throughout. Its middle lost most of its polarisation across the film.", "In this stack, spin moves r²SCAN+rVV10's barriers by up to 0.127 eV (6.2% of its gap), and the voltage across the film from -0.030 to -0.026 V (by 11%)."]}, "run_times": ["r²SCAN+rVV10 relaxation of the film's bulk crystal in VASP (5 atoms): 538 s on 32 vCPUs (AMD EPYC).", "r²SCAN+rVV10, PBEsol, LDA, RPBE, TASK band edges of the film's bulk crystal in VASP (5 atoms): 48 s on 32 vCPUs (AMD EPYC).", "r²SCAN+rVV10, HSE06 band edges of the film's bulk crystal in VASP (5 atoms): 689 s on 32 vCPUs (AMD EPYC).", "r²SCAN+rVV10 Berry phases and PBEsol optical permittivity of the film's bulk crystal in VASP (5 atoms): 880 s on 32 vCPUs (AMD EPYC).", "r²SCAN+rVV10 relaxation of an electrode's bulk crystal in VASP (5 atoms): 482 s on 16 vCPUs (AMD EPYC).", "search for an interface's structure with the learned potential PET-MAD, 2 runs (35 atoms): 51 to 52 s each on 8 vCPUs (AMD EPYC).", "first relaxation of a capacitor with the learned potential PET-MAD (40 atoms): 17 s on 8 vCPUs (Intel Xeon).", "r²SCAN+rVV10 relaxation of a capacitor in VASP, with steps from PET-MAD (40 atoms): 1,316 s on 32 vCPUs (AMD EPYC).", "r²SCAN+rVV10 single point of a capacitor in VASP, with Bader charges by critic2 (40 atoms): 202 s on 32 vCPUs (AMD EPYC).", "PBEsol, LDA, RPBE single points of a capacitor in VASP (40 atoms): 183 s on 32 vCPUs (AMD EPYC).", "PBEsol single point of a capacitor in VASP (40 atoms): 170 s on 32 vCPUs (AMD EPYC).", "r²SCAN+rVV10 single point of a capacitor with spin in VASP (40 atoms): 384 s on 32 vCPUs (AMD EPYC).", "TASK single point of a capacitor in VASP (40 atoms): 196 s on 32 vCPUs (AMD EPYC).", "r²SCAN+rVV10 band edges and Berry phase of a crystal that repeats the film's middle in VASP (5 atoms): 112 s on 32 vCPUs (AMD EPYC)."]}